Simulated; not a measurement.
{"formula": "RbKSn2Br6", "space_group": "R3", "property": "Mössbauer parameters", "of": {"nucleus": "119Sn"}, "method": {"name": "r²SCAN+rVV10", "program": "dft", "known_error": "In our tests its isomer shifts missed 27 measured ones by 0.12 mm/s on average, and its splittings were typically a quarter off, and too large for tin(II)."}, "notes": ["The parameters are for atoms at rest. Velocities are for the γ ray of 23.87 keV. The splitting has the sign of eQVzz, for the excited level's tabulated quadrupole moment Q of −132 mb (Stone, IAEA, INDC(NDS)-0833, 2021). A site's number counts its element's sites in the structure's order.", "The isomer shift is against CaSnO₃ or SnO₂, from the density at the nucleus by a straight line that is fitted to the measured shifts of 27 sites. How well it ranks similar crystals hasn't been tested.", "Spin–orbit coupling is left out, which can move the gradients at and beside Sn. In our tests it moved some heavy elements' by next to nothing, and Bi's in Bi₂Se₃ by over half.", "The remaining notes are on the crystal's structure and ground state.", "The gap of a halide in r²SCAN+rVV10 is typically 25 to 35% too narrow, by our tests.", "With spin–orbit coupling a gap in r²SCAN+rVV10 is usually too narrow, so it needn't be nearer the real one than the gap without."], "caution": "The crystal's structure or ground state is in some doubt; see the notes after the results.", "values": {"sites": {"Sn1": {"isomer_shift_mm_per_s": 3.89, "quadrupole_splitting_mm_per_s": 0.49, "Vzz_1e21_V_per_m2": -5.93, "asymmetry": 0, "Vzz_axis": "along c"}, "Sn2": {"isomer_shift_mm_per_s": 3.93, "quadrupole_splitting_mm_per_s": 0.42, "Vzz_1e21_V_per_m2": -5.02, "asymmetry": 0, "Vzz_axis": "along c"}}, "mean_isomer_shift_mm_per_s": 3.91}, "structure": {"cell": {"a": 8.309, "c": 18.324}, "sites": [["Rb", "3a", 0, 0, 0], ["K", "3a", 0, 0, 0.4858], ["Sn", "3a", 0, 0, 0.2558], ["Sn", "3a", 0, 0, 0.7592], ["Br", "9b", 0.0433, 0.4124, 0.5139], ["Br", "9b", 0.0399, 0.6139, 0.0115]], "relaxed_in": "r²SCAN+rVV10", "starting_structure": "a calculated one from the Alexandria database"}, "ground_state": {"method": "r²SCAN+rVV10", "program": "dft", "energy_above_hull_meV_per_atom": 40, "magnetic_order": "none"}, "notes_on_the_results": {"notes": ["By Löwdin's projections, Sn1's valence shell holds 1.90 s and 1.54 p electrons, of which the p orbital along the axis of Vzz holds 0.56 electrons, and the two across it 0.49 each on average; Sn2's valence shell holds 1.91 s and 1.52 p electrons, of which the p orbital along the axis of Vzz holds 0.55 electrons, and the two across it 0.49 each on average. These counts move charge from anions to cations, so they compare only between sites with like neighbours, and to about 0.03 electron. In our tests an imbalance of under 0.2 electron followed the gradient poorly. In a few test crystals an s electron was worth about +3.6 mm/s of shift, and a p electron −0.4.", "The remaining notes are on the crystal's structure and ground state.", "The crystal's relaxation moved far from the starting structure."]}, "run_times": {"this_property": ["r²SCAN+rVV10 single point with electric field gradients (10 atoms, 5×5×5 k-mesh): 52 s on 4 vCPUs (Intel Xeon).", "r²SCAN+rVV10 single point (10 atoms, 5×5×5 k-mesh): 44 s on 4 vCPUs (Intel Xeon).", "Together these used 6.4 vCPU-minutes."]}}